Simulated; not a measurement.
{"formula": "HgCdO2", "space_group": "C2/m", "property": "a calculation that gave no result", "of": {"calculation": "band gap's change with temperature"}, "method": {"name": "the non-adiabatic theory of Allen, Heine and Cardona, with r²SCAN's electrons and harmonic phonons from displaced atoms in a supercell", "program": "VASP 6.6.1, and our DFT code for the ground state and the response to a field"}, "notes": ["The remaining notes are on the crystal's structure and ground state.", "The gap of an oxide of Zn, Cd, In or tetravalent Sn in r²SCAN is often half the real one."], "structure": {"cell": {"a": 6.036, "b": 3.473, "c": 6.241, "beta": 99.71}, "sites": [["Hg", "2a", 0, 0, 0], ["Cd", "2d", 0, 0.5, 0.5], ["O", "4i", 0.1336, 0, 0.3123]], "relaxed_in": "r²SCAN", "starting_structure": "a calculated one from the Materials Project"}, "ground_state": {"method": "r²SCAN", "program": "our DFT code", "energy_above_hull_meV_per_atom": 0, "magnetic_order": "none"}, "notes_on_the_results": {"notes": ["In r²SCAN it has an imaginary phonon, of 1i meV, away from Γ, so there are no harmonic vibrations to average over. So soft a mode depends on the functional and the meshes, and needn't mean that the crystal distorts. That phonon's wave vector is (0, 0, 0.5), in the reciprocal axes of the cell that is given."]}, "run_times": {"this_calculation": ["Our DFT code, r²SCAN single point, 5 runs (4 atoms): from 7 s (324 k-points) to 9 s (576 k-points) on 4 vCPUs (AMD EPYC), summing to 40 s.", "Our DFT code, r²SCAN DFPT permittivity and Born charges with their ground state (4 atoms, 324 k-points, further k-points of its own for the field's response): 33 s on 16 vCPUs (Intel Xeon).", "The learned potential PET-OMAD, relaxation, and quasi-harmonic phonons in supercells (4-atom unit cell): 2.0 min on 4 vCPUs (AMD EPYC).", "The learned potential PET-MAD, relaxation, and quasi-harmonic phonons in supercells (4-atom unit cell): 2.3 min on 4 vCPUs (AMD EPYC).", "Our DFT code, r²SCAN single point with band energies, 4 runs (4 atoms): from 9 s (324 k-points, bands at 102 k-points) to 11 s (375 k-points, bands at 102 k-points) on 4 vCPUs (AMD EPYC), summing to 39 s.", "The learned potential PET-OMat, relaxation, and quasi-harmonic phonons in supercells (4-atom unit cell): 80 s on 4 vCPUs (AMD EPYC)."]}}